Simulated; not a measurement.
{"formula": "NbNi4Al", "space_group": "C2/m", "property": "relaxed structure and formation energy", "method": {"name": "r²SCAN", "program": "dft", "known_error": "On alloys and other crystals with few anions or none in our tests, it missed measured formation enthalpies by 0.05 eV per atom and volumes by 1.5% on average. Its competing phases and elements may have used any of our builds. Put on one zero, their energies agreed within 0.13 meV per atom in nine of ten, but about one magnetic run in fifty ended in another state."}, "notes": ["A learned potential took the relaxation's first steps, and DFT finished it. No distortion of lower symmetry was looked for, except any that an order of spins or orbitals brings, so the crystal may be unstable against one.", "The hull is built from a list of measured and predicted phases of these elements, in the same method. Most of those were relaxed by a learned potential and then loosely by DFT, which in a few left the potential's cell as it was.", "In our tests the cohesive energies of 22 transition metals missed by 0.4 eV per atom on average, and a compound carries its elements' errors in proportion.", "The states at the Fermi level are averaged over about 0.1 eV.", "A label such as Ni1 counts that element's sites, in the structure's order.", "The formation energy is relative to bcc Nb, ferromagnetic fcc Ni and fcc Al.", "Our list of phases has no other structure of this formula, so none was compared."], "values": {"formation_energy_eV_per_atom": -0.329, "energy_above_hull_meV_per_atom": 84, "cohesive_energy_eV_per_atom": 5.1, "band_gap_eV": 0.0, "states_at_fermi_level_per_eV_per_atom": 0.77, "unenhanced_sommerfeld_coefficient_mJ_per_K2_per_mol_of_atoms": 1.82, "density_g_per_cm3": 8.09, "volume_Å3_per_atom": 12.14, "magnetic_order": "none", "dimensions_of_bonding": 3, "is_polar": false, "nearest_neighbours_Å": {"Nb–Ni": 2.51, "Ni–Ni": 2.51, "Ni–Al": 2.52}, "neighbours": {"Nb": "10 Ni (4 at 2.51, 4 at 2.53 and 2 at 2.66 Å) and 2 Al at 2.86 Å", "Ni1": "3 Nb (2 at 2.51 and 1 at 2.66 Å), 2 Al at 2.52 Å and 7 Ni at 2.53 to 2.86 Å", "Ni2": "7 Ni at 2.51 to 2.86 Å, 3 Al (2 at 2.53 and 1 at 2.63 Å) and 2 Nb at 2.53 Å", "Al": "10 Ni (4 at 2.52, 4 at 2.53 and 2 at 2.63 Å) and 2 Nb at 2.86 Å"}, "lowest_mixture_of_other_formulas": [{"formula": "NbNi3", "space_group": "Pmmn", "share_of_atoms": 0.667, "formation_energy_eV_per_atom": -0.281, "structure_is_from": "the Materials Project"}, {"formula": "NiAl", "space_group": "Pm-3m", "share_of_atoms": 0.333, "formation_energy_eV_per_atom": -0.676, "structure_is_from": "the Materials Project"}], "energy_above_that_mixture_meV_per_atom": 84}, "structure": {"cell": {"a": 4.292, "b": 7.941, "c": 4.3, "beta": 96.35}, "sites": [["Nb", "2a", 0, 0, 0], ["Ni", "4g", 0, 0.3351, 0], ["Ni", "4h", 0, 0.1682, 0.5], ["Al", "2d", 0, 0.5, 0.5]], "relaxed_in": "r²SCAN", "before_relaxation": {"source": "a calculated one from the Alexandria database", "space_group": "C2/m", "cell": {"a": 4.388, "b": 7.943, "c": 4.392, "beta": 100.99}, "sites": [["Nb", "2a", 0, 0, 0], ["Ni", "4g", 0, 0.3342, 0], ["Ni", "4h", 0, 0.1684, 0.5], ["Al", "2d", 0, 0.5, 0.5]]}}, "notes_on_the_results": {"notes": ["No lower state came from starting with parallel or opposed spins."]}, "run_times": {"relaxation_and_ground_state": ["The learned potential PET-OMat, first guess at the structure, which DFT may not use (6 atoms): 11 s on 4 vCPUs (AMD EPYC).", "r²SCAN single point, 8 runs (6 atoms): from 5 s (432 k-points, light settings) to 46 s (432 k-points, spin-polarised, light settings) on 4 vCPUs, summing to 2.8 min.", "r²SCAN single point, 4 runs (12 atoms, spin-polarised, light settings): from 8 s (256 k-points) to 11 s (216 k-points) on 16 vCPUs (AMD EPYC), summing to 40 s.", "r²SCAN relaxation (6 atoms, 525 k-points, 8 steps): 10 s on 16 vCPUs (AMD EPYC).", "r²SCAN single point with band energies (6 atoms, 640 k-points, bands at 788 k-points): 8 s on 16 vCPUs (AMD EPYC).", "Together these used 27 vCPU-minutes."]}}